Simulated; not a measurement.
{"material": "amorphous SiO₂/largely crystalline HfO₂ with an oxide layer of 75% Sc and 25% Be", "family": "dipole layers between amorphous silica and largely crystalline hafnia", "design": {"dopant": "Be", "codopant": "Sc", "share": 75}, "added_cations_1e14_per_cm2": {"Be": 1.81, "Sc": 5.44}, "method": "Learned potentials made this structure. NEP89 quenched the two films, and PET-MAD relaxed them, and then, with every mass set to 25 u, melted the middle of the stack at 5000 K, held it at 3200 K for 4.5 ps, cooled it to 1400 K in 9 ps and then to 100 K, and relaxed it. r²SCAN at 500 eV (PAW, Γ point, dipole correction) then relaxed it for up to 12 steps, towards 0.12 eV/Å. Atoms tagged 0 stayed where the potentials put them, and those tagged 2 moved as one body. The undoped stacks' and crystalline oxides' values were calculated beforehand in the DFT code, with the same PAW files. A threshold shift is the vacuum step of a blank, which is the same stack with a layer of HfO₂, less this stack's.", "check_against_measurements": "This method missed its check: for six elements, differences between mean shifts were 0.32 V off, where 0.25 was allowed and predicting no change gives 0.44. That supports a large change's direction, and not its size. The other quantities are unchecked. No measured shift was compared for Be. Measured with Sc alone, in other stacks: −0.05 V for a whole film of its oxide, with fixed charge taken out (Adachi et al., ECS Transactions 11(4), 157, 2007).", "limits": "There is no silicon channel, gate metal or fixed charge, and the layer was put at the interface by hand. The potentials have no explicit long-range electrostatics. PET-MAD's energies favour large dipoles more than r²SCAN's do, so it probably exaggerates differences between layers. The slab's free faces can set its gap. The melt's height is fixed by an assumed volume for each oxide, which the added thickness mostly repeats.", "note": "This is one small glass. Its step scatters from glass to glass by 0.6 to 1.2 V, depending on the layer, so only the mean of many is a prediction. A state's shares are as the DFT code divides it among the atoms, and another division would give other shares.", "zero_of_the_shifts": "The blank only adds HfO₂ to HfO₂, which should shift nothing, yet its vacuum step lies 0.26 ± 0.05 V from that of the stack with no layer, for an unknown cause. So the zero of these shifts is unsure by about that much, and those from the blank were mostly more negative than the measured ones. This layer's mean shift is negative from the blank and positive from the stack with no layer, so the calculation doesn't show which way it moves a threshold.", "threshold_shift_of_all_cells_V": {"mean": -0.103, "standard_error": 0.061, "cells": 128, "mean_from_the_stack_with_no_layer": 0.162}, "r2SCAN": {"vacuum_step_hafnia_less_silica_eV": -0.265, "slab_gap_eV": 4.066, "highest_filled_state_shares": {"O": 0.95, "Si": 0.0, "Hf": 0.04, "Be": 0.0, "Sc": 0.0}, "lowest_empty_state_shares": {"O": 0.25, "Si": 0.01, "Hf": 0.05, "Be": 0.01, "Sc": 0.67}, "threshold_shift_V": -1.124, "largest_force_left_eV_per_angstrom": 0.093, "dopants": {"Be": {"effective_coordination_number": 2.86, "oxygen_bond_angstrom": 1.553, "share_of_its_oxygens_on_Si": 0.33, "share_of_its_oxygens_on_Hf": 0.83}, "Sc": {"effective_coordination_number": 4.85, "oxygen_bond_angstrom": 2.076, "share_of_its_oxygens_on_Si": 0.2, "share_of_its_oxygens_on_Hf": 0.72}}, "Si_O_Si_bridges": 43, "oxygens_on_one_Si": 10, "O_O_bonds": 0}, "structure_from_the_learned_potentials": {"cell_angstrom": [10.5, 10.5, 28.0], "elements": "O O O Si O O Si Si O O O O O O Si O O Si Si O O O Si O O Si Si Si Si O O O Si Si O O O O O O O O O Si O Si O O O O O O Si Si Si O Si O Si O Si O O Si O Si Si O O O O O O O Hf O O O Hf O O O Hf O O O O Hf Hf Hf O Hf Hf Hf O Hf Hf O Hf O Hf Hf O O O Hf Hf O O O O O Hf O O O Hf O O O Hf Hf O Hf O Hf Hf O O O O O O O O O Hf O O O O O O O Be O O O Sc Sc Sc Sc O O O O Be Sc O O O O Sc", "tags": "0010101110110011100001100000111101010111100011001100110001111111000011002121222112111212221121211121112122122111121222122221211111122211222212121111111111111111111", "positions_angstrom": [[1.993, 1.491, 8.646], [4.124, 2.274, 7.249], [1.753, 9.294, 12.01], [9.264, 4.665, 5.725], [9.649, 8.957, 11.872], [5.684, 2.677, 5.218], [4.857, 10.171, 9.251], [3.759, 4.12, 11.042], [8.011, 0.533, 10.196], [8.797, 4.752, 7.28], [7.026, 8.256, 12.297], [0.759, 5.76, 9.537], [2.145, 7.383, 7.71], [10.11, 0.345, 8.402], [6.652, 4.438, 10.958], [8.759, 7.229, 13.735], [3.409, 3.306, 9.676], [0.971, 0.713, 7.639], [4.201, 2.12, 5.644], [4.209, 0.537, 5.282], [8.827, 8.846, 5.735], [4.167, 3.519, 12.578], [8.6, 0.86, 8.703], [0.707, 1.694, 6.356], [6.186, 9.282, 5.714], [2.077, 8.446, 6.477], [9.853, 7.606, 6.045], [4.667, 9.713, 6.102], [4.423, 4.654, 13.857], [4.381, 8.826, 12.084], [6.751, 2.796, 11.253], [7.247, 4.7, 9.437], [0.854, 7.152, 8.674], [0.012, 3.797, 13.35], [7.365, 2.613, 7.349], [5.117, 4.896, 10.682], [4.688, 10.034, 7.691], [3.419, 9.97, 9.975], [0.705, 6.864, 11.944], [0.749, 8.337, 9.787], [3.393, 0.8, 12.274], [10.065, 7.369, 7.671], [2.804, 2.816, 5.071], [7.881, 3.848, 8.266], [5.511, 1.133, 9.62], [6.674, 1.261, 10.755], [1.689, 9.894, 7.081], [1.978, 3.761, 7.348], [10.442, 4.405, 11.845], [7.298, 5.254, 12.157], [3.549, 8.567, 5.801], [7.71, 10.076, 7.738], [3.203, 9.884, 11.593], [0.954, 5.483, 11.142], [2.926, 2.761, 8.216], [8.186, 3.61, 5.052], [1.425, 3.113, 5.962], [5.88, 9.091, 9.968], [8.516, 8.654, 12.976], [6.55, 1.518, 14.744], [5.874, 9.149, 11.59], [9.309, 2.777, 13.948], [6.196, 0.27, 12.006], [0.583, 8.381, 11.391], [9.304, 6.249, 5.308], [7.235, 2.443, 5.726], [7.643, 9.903, 6.127], [7.726, 0.898, 5.436], [8.8, 2.549, 8.992], [2.479, 5.031, 11.374], [0.268, 4.088, 5.392], [0.856, 7.983, 5.493], [8.324, 4.775, 22.896], [3.918, 10.359, 17.133], [1.78, 3.022, 22.52], [6.97, 4.686, 19.131], [8.322, 1.276, 22.891], [0.309, 10.024, 21.134], [9.695, 8.273, 21.421], [8.918, 2.547, 16.893], [1.685, 8.16, 18.76], [0.307, 3.025, 21.132], [9.83, 6.392, 15.246], [6.387, 7.886, 15.175], [5.862, 4.224, 14.572], [3.032, 10.03, 20.936], [8.131, 5.11, 15.1], [1.781, 10.023, 22.522], [1.781, 6.522, 22.515], [7.032, 6.523, 22.523], [1.667, 5.008, 18.886], [8.007, 2.983, 18.775], [4.447, 8.275, 21.418], [7.959, 9.975, 18.817], [3.075, 8.275, 22.888], [5.267, 1.381, 17.643], [8.08, 6.425, 18.766], [6.974, 8.219, 18.856], [7.028, 3.023, 22.52], [3.187, 4.61, 14.839], [2.661, 3.187, 18.877], [6.768, 6.192, 13.939], [0.632, 1.274, 22.948], [4.638, 10.114, 14.517], [3.075, 4.773, 22.886], [9.695, 1.273, 21.42], [7.627, 3.117, 15.371], [5.884, 8.277, 22.948], [5.557, 3.022, 21.13], [4.198, 1.244, 19.304], [3.873, 3.01, 17.313], [0.967, 3.275, 17.382], [2.804, 9.968, 18.82], [3.034, 6.525, 20.932], [1.427, 10.066, 17.189], [5.559, 6.525, 21.133], [4.442, 1.273, 21.42], [0.634, 4.776, 22.946], [0.376, 4.887, 14.502], [8.283, 10.024, 20.937], [7.03, 10.024, 22.52], [9.693, 4.774, 21.421], [8.325, 8.273, 22.894], [0.132, 1.273, 17.531], [0.634, 8.271, 22.946], [0.134, 8.431, 17.54], [6.548, 9.9, 15.064], [9.416, 1.346, 19.257], [4.182, 6.466, 17.299], [6.502, 10.117, 17.049], [0.542, 7.888, 15.629], [8.282, 6.524, 20.938], [0.309, 6.523, 21.126], [5.883, 4.773, 22.945], [0.744, 1.243, 15.518], [4.176, 4.704, 19.339], [4.446, 4.773, 21.416], [5.881, 1.273, 22.946], [3.028, 3.019, 20.933], [3.074, 1.275, 22.896], [6.734, 6.28, 17.28], [8.279, 3.027, 20.936], [9.433, 8.286, 19.278], [5.561, 10.024, 21.127], [0.363, 4.458, 18.349], [9.517, 4.587, 19.113], [3.383, 1.76, 15.05], [4.848, 6.111, 13.343], [5.576, 7.898, 17.377], [4.682, 1.457, 13.585], [2.999, 6.586, 18.89], [2.1, 3.19, 15.518], [1.169, 2.68, 13.535], [6.482, 3.076, 17.132], [9.345, 10.043, 17.335], [8.289, 9.842, 14.002], [0.098, 1.808, 14.298], [5.368, 4.812, 17.717], [4.218, 8.42, 19.212], [6.847, 1.261, 18.961], [9.53, 6.579, 17.246], [1.667, 1.332, 18.925], [2.737, 10.485, 15.521]]}, "structure_after_r2SCAN": {"cell_angstrom": [10.5, 10.5, 28.0], "elements": "O O O Si O O Si Si O O O O O O Si O O Si Si O O O Si O O Si Si Si Si O O O Si Si O O O O O O O O O Si O Si O O O O O O Si Si Si O Si O Si O Si O O Si O Si Si O O O O O O O Hf O O O Hf O O O Hf O O O O Hf Hf Hf O Hf Hf Hf O Hf Hf O Hf O Hf Hf O O O Hf Hf O O O O O Hf O O O Hf O O O Hf Hf O Hf O Hf Hf O O O O O O O O O Hf O O O O O O O Be O O O Sc Sc Sc Sc O O O O Be Sc O O O O Sc", "tags": "0010101110110011100001100000111101010111100011001100110001111111000011002121222112111212221121211121112122122111121222122221211111122211222212121111111111111111111", "positions_angstrom": [[1.993, 1.491, 8.646], [4.124, 2.274, 7.249], [1.676, 9.302, 12.009], [9.264, 4.665, 5.725], [9.575, 8.885, 11.783], [5.684, 2.677, 5.218], [4.779, 10.145, 9.25], [3.743, 4.131, 11.014], [7.957, 0.54, 10.167], [8.797, 4.752, 7.28], [6.958, 8.22, 12.222], [0.762, 5.755, 9.501], [2.145, 7.383, 7.71], [10.11, 0.345, 8.402], [6.61, 4.425, 10.928], [8.685, 7.173, 13.656], [3.413, 3.307, 9.658], [0.971, 0.713, 7.639], [4.201, 2.12, 5.644], [4.209, 0.537, 5.282], [8.827, 8.846, 5.735], [4.146, 3.503, 12.522], [8.596, 0.857, 8.699], [0.707, 1.694, 6.356], [6.186, 9.282, 5.714], [2.077, 8.446, 6.477], [9.853, 7.606, 6.045], [4.667, 9.713, 6.102], [4.356, 4.638, 13.805], [4.293, 8.801, 12.028], [6.676, 2.778, 11.204], [7.227, 4.694, 9.42], [0.854, 7.152, 8.674], [-0.031, 3.705, 13.201], [7.365, 2.613, 7.349], [5.09, 4.919, 10.644], [4.688, 10.034, 7.691], [3.323, 9.909, 9.917], [0.686, 6.84, 11.925], [0.749, 8.333, 9.777], [3.348, 0.803, 12.157], [10.065, 7.369, 7.671], [2.804, 2.816, 5.071], [7.881, 3.848, 8.266], [5.422, 1.106, 9.621], [6.608, 1.238, 10.726], [1.689, 9.894, 7.081], [1.978, 3.761, 7.348], [10.404, 4.371, 11.718], [7.273, 5.213, 12.13], [3.549, 8.567, 5.801], [7.71, 10.076, 7.738], [3.124, 9.868, 11.542], [0.939, 5.47, 11.101], [2.926, 2.761, 8.216], [8.186, 3.61, 5.052], [1.425, 3.113, 5.962], [5.802, 9.058, 9.935], [8.449, 8.592, 12.894], [6.493, 1.478, 14.593], [5.793, 9.114, 11.553], [9.272, 2.686, 13.788], [6.138, 0.228, 11.964], [0.542, 8.357, 11.374], [9.304, 6.249, 5.308], [7.235, 2.443, 5.726], [7.643, 9.903, 6.127], [7.726, 0.898, 5.436], [8.812, 2.549, 8.978], [2.465, 5.039, 11.348], [0.268, 4.088, 5.392], [0.856, 7.983, 5.493], [8.301, 4.672, 22.709], [3.89, 10.245, 16.972], [1.757, 2.92, 22.333], [6.929, 4.605, 18.949], [8.299, 1.173, 22.705], [0.286, 9.921, 20.948], [9.672, 8.17, 21.234], [8.872, 2.438, 16.725], [1.653, 8.052, 18.556], [0.284, 2.922, 20.946], [9.818, 6.292, 15.094], [6.324, 7.861, 15.052], [5.775, 4.21, 14.552], [3.009, 9.927, 20.75], [8.111, 5.015, 14.984], [1.758, 9.92, 22.336], [1.758, 6.419, 22.329], [7.009, 6.42, 22.337], [1.617, 4.905, 18.707], [7.961, 2.895, 18.619], [4.424, 8.172, 21.232], [7.926, 9.892, 18.647], [3.052, 8.172, 22.702], [5.227, 1.292, 17.489], [8.038, 6.339, 18.583], [6.942, 8.136, 18.686], [7.005, 2.92, 22.334], [3.092, 4.58, 14.74], [2.616, 3.081, 18.707], [6.712, 6.136, 13.912], [0.609, 1.171, 22.762], [4.598, 10.08, 14.383], [3.052, 4.67, 22.7], [9.672, 1.17, 21.234], [7.598, 3.036, 15.241], [5.861, 8.174, 22.762], [5.534, 2.919, 20.944], [4.153, 1.152, 19.126], [3.81, 2.908, 17.132], [0.907, 3.172, 17.218], [2.764, 9.858, 18.642], [3.01, 6.422, 20.746], [1.383, 9.962, 17.006], [5.536, 6.422, 20.947], [4.419, 1.17, 21.234], [0.611, 4.673, 22.759], [0.35, 4.776, 14.364], [8.26, 9.921, 20.751], [7.007, 9.921, 22.334], [9.67, 4.671, 21.234], [8.302, 8.171, 22.707], [0.086, 1.165, 17.351], [0.611, 8.168, 22.76], [0.091, 8.337, 17.351], [6.498, 9.861, 14.936], [9.378, 1.236, 19.072], [4.138, 6.373, 17.111], [6.467, 10.057, 16.905], [0.498, 7.808, 15.43], [8.258, 6.421, 20.751], [0.286, 6.42, 20.94], [5.86, 4.67, 22.759], [0.699, 1.153, 15.341], [4.135, 4.6, 19.148], [4.423, 4.67, 21.23], [5.858, 1.17, 22.76], [3.005, 2.916, 20.747], [3.051, 1.172, 22.71], [6.689, 6.208, 17.093], [8.256, 2.924, 20.75], [9.403, 8.196, 19.088], [5.538, 9.922, 20.941], [0.318, 4.357, 18.164], [9.482, 4.48, 18.932], [3.308, 1.685, 14.918], [4.802, 6.08, 13.27], [5.508, 7.831, 17.245], [4.636, 1.441, 13.486], [2.946, 6.466, 18.709], [2.028, 3.112, 15.376], [1.13, 2.589, 13.348], [6.441, 2.982, 16.985], [9.296, 9.942, 17.146], [8.247, 9.801, 13.898], [0.074, 1.712, 14.109], [5.329, 4.727, 17.522], [4.185, 8.31, 19.024], [6.803, 1.175, 18.812], [9.504, 6.484, 17.075], [1.629, 1.219, 18.735], [2.694, 10.392, 15.366]]}, "run_times": ["melt and quench of 2 cells with the learned potential PET-MAD, 64 runs (163 atoms): 2,626 to 5,977 s each on 4 vCPUs (AMD EPYC, Intel Xeon).", "r²SCAN relaxation, 128 runs (163 atoms): 97 to 1,027 s each on 16 vCPUs (AMD EPYC, Intel Xeon).", "HSE06 single point, 4 runs (163 atoms): 608 to 987 s each on 16 vCPUs (AMD EPYC, Intel Xeon)."]}